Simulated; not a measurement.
{"formula": "TiAuGa", "space_group": "Cmcm", "property": "relaxed structure and formation energy", "method": {"name": "r²SCAN", "program": "our DFT code", "known_error": "On alloys and other crystals with few anions or none in our tests, it missed measured formation enthalpies by 0.05 eV per atom and volumes by 1.5% on average. Its competing phases and elements may have used any of our builds. Put on one zero, their energies agreed within 0.13 meV per atom in nine of ten, but about one magnetic run in fifty ended in another state."}, "notes": ["A learned potential took the relaxation's first steps, and DFT finished it. No distortion of lower symmetry was looked for, except any that an order of spins or orbitals brings, so the crystal may be unstable against one.", "The values with spin–orbit coupling rest on a further run, with no atom moved and the spins started along c. All the others leave it out. In our tests on six compounds, our DFT code and VASP differed by 0.01 eV per atom on average in the coupling's effect on the formation energy.", "The hull is built from a list of measured and predicted phases of these elements, in the same method. Most of those were relaxed by a learned potential and then loosely by DFT, which in a few left the potential's cell as it was.", "In our tests the cohesive energies of 22 transition metals missed by 0.4 eV per atom on average, and a compound carries its elements' errors in proportion.", "The states at the Fermi level are averaged over about 0.1 eV.", "The formation energy is relative to ω-Ti (lower in r²SCAN than its usual form), fcc Au and α-Ga."], "caution": "Some of these results are doubtful; see the notes after them.", "values": {"formation_energy_eV_per_atom": -0.42, "energy_above_hull_meV_per_atom": 69, "cohesive_energy_eV_per_atom": 4.07, "band_gap_eV": 0.0, "states_at_fermi_level_per_eV_per_atom": 0.38, "unenhanced_sommerfeld_coefficient_mJ_per_K2_per_mol_of_atoms": 0.88, "density_g_per_cm3": 10.66, "volume_Å3_per_atom": 16.33, "magnetic_order": "antiferromagnetic", "kind_of_order_is_decided_in_this_method": false, "net_moment_μB_per_formula_unit": 0.0, "formation_energy_with_spin_orbit_eV_per_atom": -0.436, "band_gap_with_spin_orbit_eV": 0.0, "states_at_fermi_level_with_spin_orbit_per_eV_per_atom": 0.37, "dimensions_of_bonding": 3, "is_polar": false, "nearest_neighbours_Å": {"Ga–Ga": 2.63, "Au–Ga": 2.68, "Ti–Au": 2.77}, "neighbours": {"Ti": "4 Au (2 at 2.77 and 2 at 2.98 Å), 2 Ti at 2.82 Å and 6 Ga (4 at 2.82 and 2 at 2.89 Å) [cuboctahedron]", "Au": "4 Ga (2 at 2.68 and 2 at 3.23 Å), 4 Ti (2 at 2.77 and 2 at 2.98 Å) and 4 Au at 2.87 Å [cuboctahedron]", "Ga": "2 Ga at 2.63 Å, 4 Au (2 at 2.68 and 2 at 3.23 Å) and 6 Ti (4 at 2.82 and 2 at 2.89 Å) [cuboctahedron]"}, "lowest_mixture_of_other_formulas": [{"formula": "TiGa2", "space_group": "I4_1/amd", "share_of_atoms": 0.5, "formation_energy_eV_per_atom": -0.483, "structure_is_from": "the Materials Project"}, {"formula": "TiAu2", "space_group": "Cmcm", "share_of_atoms": 0.5, "formation_energy_eV_per_atom": -0.489, "structure_is_from": "our own calculations"}], "energy_above_that_mixture_meV_per_atom": 66}, "structure": {"cell": {"a": 4.22, "b": 12.425, "c": 3.738}, "sites": [["Ti", "4c", 0, 0.0847, 0.25], ["Au", "4c", 0, 0.7289, 0.25], ["Ga", "4c", 0, 0.4256, 0.25]], "relaxed_in": "r²SCAN", "before_relaxation": {"source": "a calculated one from the Alexandria database", "space_group": "Cmcm", "cell": {"a": 4.25, "b": 12.491, "c": 3.779}, "sites": [["Ti", "4c", 0, 0.0843, 0.25], ["Au", "4c", 0, 0.7299, 0.25], ["Ga", "4c", 0, 0.4251, 0.25]]}}, "notes_on_the_results": {"notes": ["The crystal lies 69 meV per atom above another structure of this formula, one from our own calculations in space group P6_3mc. That structure has a formation energy of −0.489 eV per atom and 16.7 Å³ per atom, and is listed with 6 atoms in its primitive cell. On its own mesh of k-points, that structure's gap is zero in r²SCAN.", "The magnetic order is undecided, since the lowest states are too close to rank with confidence. Only some starts reach its moments, and DFT often gives such a metal moments that the real one lacks, so this one's may not be real."]}, "run_times": {"relaxation_and_ground_state": ["The learned potential PET-MAD, first guess at the structure, which DFT may not use (6 atoms): 14 s on 4 vCPUs (AMD EPYC).", "Our DFT code, r²SCAN single point, 11 runs: from 4 s (6 atoms, 336 k-points, light settings) to 17 s (12 atoms, 168 k-points, spin-polarised, light settings) on 4 vCPUs (AMD EPYC), summing to 87 s.", "Our DFT code, r²SCAN single point, 6 runs (12 atoms, spin-polarised): from 6 s (168 k-points, light settings) to 24 s (192 k-points, light settings) on 16 vCPUs, summing to 86 s.", "Our DFT code, r²SCAN relaxation, 4 runs: from 7 s (6 atoms, 378 k-points, spin-polarised, 5 steps) to 16 s (12 atoms, 440 k-points, spin-polarised, 4 steps) on 16 vCPUs, summing to 43 s.", "Our DFT code, r²SCAN single point with band energies (12 atoms, 440 k-points, bands at 214 k-points, spin-polarised): 15 s on 16 vCPUs (AMD EPYC).", "Our DFT code, r²SCAN single point with density of states (12 atoms, 96 k-points, 768-point k-mesh for the density of states, spin-polarised): 26 s on 16 vCPUs (Intel Xeon).", "Our DFT code, r²SCAN+SOC single point with density of states (12 atoms, 96 k-points, 768-point k-mesh for the density of states): 1.8 min on 16 vCPUs (Intel Xeon).", "Together these used 81 vCPU-minutes."]}}